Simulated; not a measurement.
{"formula": "BaCr2Nb2O11", "space_group": "C2", "property": "magnetic ground state among collinear orders", "method": {"name": "r²SCAN+U (U = 1 eV on Cr)", "program": "dft", "known_error": "On oxides and halides with a U in our tests, it told rightly whether a magnet has a net moment or is an antiferromagnet in 158 of 184, missed measured ordered moments by 0.3 μB on average, and gave an order to 10 of 11 that really have none. Its competing phases and elements may have used any of our builds. Put on one zero, their energies agreed within 0.13 meV per atom in nine of ten, but about one magnetic run in fifty ended in another state."}, "notes": ["The moments are spins alone, and a site's is that within a sphere whose radius is about 0.4 of its atom's shortest bond.", "A label such as O4 counts that element's sites, in the structure's order.", "With a U, an order of the d orbitals can distort a crystal far more than it really does."], "caution": "Some of these results are doubtful; see the notes after them.", "values": {"magnetic_order": "antiferromagnetic", "kind_of_order_is_decided_in_this_method": true, "net_moment_μB_per_formula_unit": 0.0, "site_moments_μB": {"Cr": [0.72, -0.72], "O4": [0.03, -0.03]}, "list_of_orders": [{"order": "the ground state's order (spins opposed in all of the Cr–Cr pairs at 4.83 Å, none at 4.87 Å and all at 5.79 Å)", "energy_meV_per_magnetic_atom": -1.9}, {"order": "spins opposed in none of the Cr–Cr pairs at 4.83 Å, all at 4.87 Å and all at 5.79 Å", "energy_meV_per_magnetic_atom": -1.9}, {"order": "spins opposed in all of the Cr–Cr pairs at 4.83 Å, none at 4.87 Å and none at 5.79 Å", "energy_meV_per_magnetic_atom": -1.5}, {"order": "spins opposed in none of the Cr–Cr pairs at 4.83 Å, all at 4.87 Å and none at 5.79 Å", "energy_meV_per_magnetic_atom": -1.5}, {"order": "parallel spins", "energy_meV_per_magnetic_atom": 0}]}, "structure": {"cell": {"a": 9.492, "b": 5.502, "c": 9.954, "beta": 108.29}, "sites": [["Ba", "2a", 0, 0, 0], ["Cr", "4c", 0.105, 0.5207, 0.8062], ["Nb", "4c", 0.1288, 0.015, 0.3947], ["O", "2b", 0, 0.0994, 0.5], ["O", "4c", 0.003, 0.2719, 0.2351], ["O", "4c", 0.0082, 0.7819, 0.7314], ["O", "4c", 0.1642, 0.5748, 0.9755], ["O", "4c", 0.2386, 0.7896, 0.5204], ["O", "4c", 0.242, 0.9886, 0.2499]], "relaxed_in": "r²SCAN+U (U = 1 eV on Cr)", "starting_structure": "a calculated one from the Open Quantum Materials Database"}, "ground_state": {"method": "r²SCAN+U", "program": "dft", "energy_above_hull_meV_per_atom": 96}, "notes_on_the_results": {"notes": ["By their coarse meshes of k-points, the list's energies can be several meV off.", "The crystal's relaxation began in space group R-3m with 16 atoms in the primitive cell, and didn't keep that symmetry.", "Spins are opposed in all of the Cr–Cr pairs at 4.83 Å and in none at 4.87 Å.", "This is the lowest state found from 16 collinear starts. The list's distances and energies, per Cr, are from rougher runs with fewer k-points, on the structure relaxed from parallel spins. With the full k-points, and relaxed only where that promised a gain, this state lies 1.9 meV per Cr below parallel spins. Relaxing this order promised next to no gain, so its structure is the one to which the parallel start relaxed. The list leaves out further states, from +0.5 up.", "The electrons with a U may settle in several states, and this is the lowest that a search found in this cell. The orbitals with a U have less symmetry than the starting structure, and the atoms were free to follow. A run that starts from free atoms' orbitals, with high parallel spins, ends instead in a metal. That lies 3 meV per atom above the lowest state that a search of the orbitals finds, with both on a starting guess that a learned potential had relaxed and DFT hadn't.", "In our tests on oxides of tetravalent or pentavalent Cr, so narrow a gap in r²SCAN with a U was typically a quarter of HSE06's. So it may be several times too narrow, though the only one that we could set against measurement was too wide."]}}